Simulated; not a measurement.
{"formula": "YCo2Al2", "space_group": "I4/mmm", "property": "electric field gradients and quadrupole couplings", "method": {"name": "r²SCAN", "program": "dft", "known_error": "In our tests on 74 crystals, none a known magnet or with a U, 83 quadrupole couplings lay typically 10% from the measured ones, but small ones can be far off, and in four salts with nearly degenerate d orbitals Fe's Mössbauer splittings were mostly 1.6 to 3 times too large."}, "notes": ["The gradients are for atoms at rest. Vzz is the tensor's principal value of largest size. A coupling is the size of eQVzz/h, for the isotope's tabulated quadrupole moment Q (Stone, IAEA, INDC(NDS)-0833, 2021). A site's number counts its element's sites in the structure's order.", "The gradients are those of the magnetic state, whose order, uneven filling of the orbitals or slight distortion can give a site a gradient or an asymmetry that the structure's symmetry forbids. Where it makes a site's atoms differ, the largest is given. An NQR line leaves out the hyperfine field of that order, which would split it.", "The remaining notes are on the crystal's structure and ground state.", "r²SCAN puts the magnetic metals Cr, Fe and Co too low in energy beside many of their compounds, so one that has been made can seem unstable, most of all where that element is among its competing phases."], "caution": "Some of these results are doubtful; see the notes after them.", "structure": {"cell": {"a": 4.068, "c": 19.588}, "sites": [["Y", "4e", 0, 0, 0.1345], ["Co", "4d", 0, 0.5, 0.25], ["Co", "4e", 0, 0, 0.4332], ["Al", "4c", 0, 0.5, 0], ["Al", "4e", 0, 0, 0.3087]], "relaxed_in": "r²SCAN", "starting_structure": "a calculated one from the Alexandria database"}, "values": {"sites": {"Y": {"Vzz_1e21_V_per_m2": 0.95, "asymmetry": 0.04}, "Co1": {"Vzz_1e21_V_per_m2": 2.04, "asymmetry": 0.01, "isotope": "59Co", "quadrupole_coupling_size_MHz": 20.7, "highest_NQR_line_MHz": 4.44}, "Co2": {"Vzz_1e21_V_per_m2": -4.91, "asymmetry": 0.05, "isotope": "59Co", "quadrupole_coupling_size_MHz": 49.9, "highest_NQR_line_MHz": 10.7}, "Al1": {"Vzz_1e21_V_per_m2": 3.99, "asymmetry": 0.53, "Vzz_axis": "at right angles to c", "isotope": "27Al", "quadrupole_coupling_size_MHz": 14.1, "highest_NQR_line_MHz": 4.04}, "Al2": {"Vzz_1e21_V_per_m2": -0.78, "asymmetry": 0.01, "Vzz_axis": "along c (towards a neighbouring Co)", "isotope": "27Al", "quadrupole_coupling_size_MHz": 2.75, "highest_NQR_line_MHz": 0.824}}}, "ground_state": {"method": "r²SCAN", "program": "dft", "energy_above_hull_meV_per_atom": 113, "magnetic_order": "antiferromagnetic"}, "notes_on_the_results": {"notes": ["By Löwdin's projections, Al1's p orbital along the axis of Vzz holds 0.66 electrons, and the two across it 0.86 each on average; Al2's p orbital along the axis of Vzz holds 0.91 electrons, and the two across it 0.83 each on average. These counts move charge from anions to cations, so they compare only between sites with like neighbours, and to about 0.03 electron. In our tests an imbalance of under 0.2 electron followed the gradient poorly.", "At Y, Co1 and Co2, a coarser mesh of k-points may change the gradient by up to a quarter, or by 0.04 × 10²¹ V/m² where it is small.", "The remaining notes are on the crystal's structure and ground state.", "Only some starts reach its moments, and DFT often gives such a metal moments that the real one lacks, so this one's may not be real."]}, "run_times": {"this_property": ["r²SCAN single point with electric field gradients, 2 runs (20 atoms, spin-polarised): 68 s (280 k-points) and 75 s (576 k-points) on 16 vCPUs.", "r²SCAN single point (20 atoms, 280 k-points, spin-polarised): 98 s on 16 vCPUs (Intel Xeon).", "Together these used 64 vCPU-minutes."]}}